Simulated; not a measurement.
{"formula": "BaAu2SnS4", "space_group": "C222_1", "property": "relaxed structure and formation energy", "method": {"name": "r²SCAN+rVV10", "program": "dft", "known_error": "On compounds with a large volume per atom in our tests, it missed measured formation enthalpies by 0.06 eV per atom and volumes by 1.7% on average. Its competing phases and elements may have used one too. Put on one zero, their energies agreed within 0.13 meV per atom in nine of ten, but about one magnetic run in fifty ended in another state."}, "notes": ["A learned potential took the relaxation's first steps, and DFT finished it. No distortion of lower symmetry was looked for, except any that an order of spins or orbitals brings, so the crystal may be unstable against one.", "The values with spin–orbit coupling rest on a further run, with no atom moved. All the others leave it out.", "The hull is built from a list of measured and predicted phases of these elements, in the same method. Most of those were relaxed by a learned potential and then loosely by DFT, which in a few left the potential's cell as it was.", "In our tests the cohesive energies of 22 transition metals missed by 0.4 eV per atom on average, and a compound carries its elements' errors in proportion.", "A label such as S1 counts that element's sites, in the structure's order.", "The formation energy is relative to bcc Ba, fcc Au, grey Sn and orthorhombic S₈.", "Our list of phases has no other structure of this formula, so none was compared."], "caution": "Some of these results are doubtful; see the notes after them.", "values": {"formation_energy_eV_per_atom": -0.891, "energy_above_hull_meV_per_atom": 0, "cohesive_energy_eV_per_atom": 4.09, "band_gap_eV": 0.97, "gap_is_direct": false, "least_direct_gap_eV": 1.33, "density_g_per_cm3": 6.4, "volume_Å3_per_atom": 25.24, "magnetic_order": "none", "formation_energy_with_spin_orbit_eV_per_atom": -0.881, "band_gap_with_spin_orbit_eV": 0.89, "least_direct_gap_with_spin_orbit_eV": 1.25, "dimensions_of_bonding": 3, "is_polar": false, "nearest_neighbours_Å": {"Au–S": 2.32, "Sn–S": 2.43, "Ba–S": 3.24}, "neighbours": {"Ba": "8 S at 3.24 to 3.42 Å", "Au": "4 S (2 at 2.32 to 2.33 and 2 at 3.12 to 3.22 Å, the nearest two 177° apart) and 1 Au at 2.95 Å [AuS₄, with angles of 84 to 177°; 2 more S at 3.70 to 3.78 Å]", "Sn": "4 S (2 at 2.43 and 2 at 2.44 Å) [SnS₄ tetrahedron, angles 107 to 114°]", "S1": "2 Au at 2.33 and 3.12 Å, 1 Sn at 2.43 Å and 2 Ba at 3.24 and 3.42 Å", "S2": "2 Au at 2.32 and 3.22 Å, 1 Sn at 2.44 Å and 2 Ba at 3.28 and 3.37 Å"}, "shortest_distances_of_other_pairs_Å": {"Au–Sn": 3.65, "Ba–Au": 3.83}, "lowest_mixture_of_other_formulas": [{"formula": "BaSnS3", "space_group": "Pnma", "share_of_atoms": 0.625, "formation_energy_eV_per_atom": -1.373, "structure_is_from": "the Materials Project"}, {"formula": "AuS", "space_group": "C2/m", "share_of_atoms": 0.25, "formation_energy_eV_per_atom": -0.089, "structure_is_from": "our own calculations"}, {"formula": "Au", "share_of_atoms": 0.125}], "energy_above_that_mixture_meV_per_atom": -11}, "measured": ["Measured: density 6.418 g/cm³ (X-ray density).", "Measured: density 6.34 g/cm³ (orthorhombic, calculated from lattice parameters)."], "structure": {"cell": {"a": 6.709, "b": 10.991, "c": 10.955}, "sites": [["Ba", "4b", 0, 0.2201, 0.25], ["Au", "8c", 0.003, 0.0932, 0.5971], ["Sn", "4a", 0.499, 0, 0], ["S", "8c", 0.2152, 0.3222, 0.0055], ["S", "8c", 0.2137, 0.4885, 0.3202]], "relaxed_in": "r²SCAN+rVV10", "before_relaxation": {"source": "a calculated one from the Open Quantum Materials Database", "space_group": "C222_1", "cell": {"a": 6.726, "b": 11.286, "c": 11.207}, "sites": [["Ba", "4b", 0, 0.2221, 0.25], ["Au", "8c", 0.0064, 0.0935, 0.5958], ["Sn", "4a", 0.4948, 0, 0], ["S", "8c", 0.2103, 0.324, 0.0056], ["S", "8c", 0.2168, 0.4869, 0.3211]]}}, "notes_on_the_results": {"notes": ["Through its 8 S, Ba shares edges with 8 Au and 2 Sn, and corners with 8 Ba and 4 Sn. Through its 4 S, Au shares edges with 4 Ba and 1 Au, and corners with 2 Au (Au–S–Au 149°) and 4 Sn. Through its 4 S, Sn shares edges with 2 Ba, and corners with 4 Ba and 8 Au.", "The relaxed crystal is itself among the listed phases, one from OQMD.", "No moments survive from a start with parallel spins.", "The band gap is indirect, from the zone-boundary point k = (0, 1, 0) to Γ. The least direct gap lies at the zone-boundary point k = (0, 1, 0). Here k is in the reciprocal axes of the conventional cell.", "At its size, the gap in r²SCAN+rVV10 is typically 20 to 40% too narrow, by our tests, and can be under half the real one."]}, "run_times": {"relaxation_and_ground_state": ["r²SCAN+rVV10 single point, 2 runs (16 atoms): 17 s (32 k-points) and 32 s (24 k-points, spin-polarised) on 4 vCPUs (AMD EPYC).", "r²SCAN+rVV10 single point, 2 runs (16 atoms): 14 s (108 k-points) and 16 s (128 k-points) on 16 vCPUs (AMD EPYC).", "r²SCAN+rVV10 relaxation, 2 runs (16 atoms): 10 s (48 k-points, 2 steps) and 18 s (24 k-points, 6 steps) on 16 vCPUs (AMD EPYC).", "r²SCAN+rVV10 single point with band energies, 2 runs (16 atoms, 75 k-points): 11 s (bands at 8 k-points) and 23 s (bands at 71 k-points) on 16 vCPUs (AMD EPYC).", "r²SCAN+rVV10+SOC single point with band energies (16 atoms, 32 k-points, bands at 11 k-points): 39 s on 16 vCPUs (AMD EPYC).", "Together these used 38 vCPU-minutes."]}}